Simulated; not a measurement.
{"formula": "TbO2", "space_group": "Fm-3m", "property": "cell", "units": {"volume": "Å³ per atom", "a": "Å"}, "notes": ["A calculated cell leaves out zero-point and thermal expansion, unless its method names them.", "The starting structure is a calculated one from the Materials Project, with 3 atoms in the primitive cell.", "Our PAW files hold the 4f electrons of Tb in the core, as those of a trivalent ion, so its 4f moments and levels are left out unless a method treats that shell by name. The crystal may really hold Tb⁴⁺, and values for the trivalent ion would then be far off through no fault of the functionals.", "Each ground state has the lowest of a few collinear magnetic orders, which needn't be the real crystal's.", "A method without structure_from relaxed the crystal itself. Its time sums all of its runs on this crystal, with any search of magnetic orders. A method with structure_from starts from that ground state, whose runs its time leaves out, and so does one with relaxed_again_from, which then relaxes the crystal by its own method. Runs on elements and free atoms, which many crystals share, are mostly left out too. Machines differ, so like runs' times can differ severalfold. K-points are counted before symmetry."], "notes_on_several_methods": [{"methods": ["MACE-MPA-0 (a learned potential that was trained on PBE), at its own relaxed structure and not DFT's", "PET-OMat (a learned potential that was trained on PBE), at its own relaxed structure and not DFT's", "LDA", "AM05", "BLYP", "PBE", "PBEsol", "revPBE", "RPBE", "BEEF-vdW", "optB86b-vdW", "optB88-vdW", "PBE+D3", "rev-vdW-DF2", "revPBE+D3", "rVV10", "vdW-DF-cx", "vdW-DF2", "vdW-DF3-opt2", "LAK", "MS2", "revTPSS", "r²SCAN", "r²SCAN+D3", "r²SCAN+D4", "r²SCAN+rVV10", "SCAN"], "note": "The ground state's runs didn't search the filling of the open d or f shell, so a state of lower energy, perhaps with a gap, may have been missed."}], "calculated": {"learned potentials": [{"method": "MACE-MPA-0 (a learned potential that was trained on PBE), at its own relaxed structure and not DFT's", "program": "UPET 0.3.1; MACE 0.3.16; ASE 3.30", "calculation": "a look by learned potentials", "qualified_as": {"volume": "in space group I4/mmm"}, "values": {"volume": 13.84}, "vCPU_hours": 0.14, "longest_run": "The learned potentials MACE-MPA-0, PET-MAD, PET-OMat and PET-OMATPES, relaxation in each (8 atoms): 48 s on 4 vCPUs (AMD EPYC)", "time_is_shared_with": ["PET-OMat"]}, {"method": "PET-OMat (a learned potential that was trained on PBE), at its own relaxed structure and not DFT's", "program": "UPET 0.3.1; MACE 0.3.16; ASE 3.30", "calculation": "a look by learned potentials", "qualified_as": {"volume": "in space group I4/mmm"}, "values": {"volume": 13.61}, "vCPU_hours": 0.14, "longest_run": "The learned potentials MACE-MPA-0, PET-MAD, PET-OMat and PET-OMATPES, relaxation in each (8 atoms): 48 s on 4 vCPUs (AMD EPYC)", "time_is_shared_with": ["MACE-MPA-0"]}], "the local density approximation": [], "GGAs": [], "GGAs with dispersion forces": [], "meta-GGAs": [], "hybrid functionals": []}, "without_a_value": [{"methods": ["HSE06 in VASP"], "why": "Our set-up doesn't run it."}, {"methods": ["r²SCAN in ABINIT"], "why": "Our set-up doesn't run it."}, {"methods": ["r²SCAN-L in VASP"], "why": "Our set-up doesn't run it."}, {"methods": ["OFR2 in VASP"], "why": "Our set-up doesn't run it."}], "notes_on_the_results": {"notes_on_several_methods": [{"methods": ["LDA", "AM05", "BLYP", "PBE", "PBEsol", "revPBE", "RPBE", "BEEF-vdW", "optB86b-vdW", "optB88-vdW", "PBE+D3", "rev-vdW-DF2", "revPBE+D3", "rVV10", "vdW-DF-cx", "vdW-DF2", "vdW-DF3-opt2", "LAK", "MS2", "revTPSS", "r²SCAN", "r²SCAN+D3", "r²SCAN+D4", "r²SCAN+rVV10", "SCAN", "B3LYP", "HSE06", "HSE06+D3", "HSEsol", "PBE0", "r²SCAN0", "r²SCANh"], "note": "By this crystal's formula, its anions need more than three electrons from each Tb, so it may really hold Tb⁴⁺, with another gap, a smaller volume and a lower energy."}, {"methods": ["AM05", "BLYP", "PBE", "PBEsol", "revPBE", "RPBE", "BEEF-vdW", "optB86b-vdW", "optB88-vdW", "PBE+D3", "rev-vdW-DF2", "revPBE+D3", "rVV10", "vdW-DF-cx", "vdW-DF2", "vdW-DF3-opt2", "LAK", "MS2", "revTPSS", "r²SCAN", "r²SCAN+D3", "r²SCAN+D4", "r²SCAN+rVV10", "SCAN", "B3LYP", "HSE06", "HSE06+D3", "HSEsol", "PBE0", "r²SCAN0", "r²SCANh"], "note": "Its relaxed structure has space group I4/mmm."}]}}